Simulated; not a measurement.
{"formula": "CaPd5Bi2", "space_group": "Immm", "property": "Bader charges", "method": {"name": "r²SCAN, with Bader's analysis of the density", "program": "our DFT code", "known_error": "In our tests on over 100 crystals, our DFT code's and VASP's mean charges of an element differed by 0.01 e in the median, and by about 0.3 e at most, in perchlorates, where our DFT code's match a calculation with all the electrons."}, "notes": ["Sites are numbered by element in the order of the structure's list, and are given only where an element's atoms differ by 0.05 e or more.", "A Bader charge is not an oxidation state: in a salt it's usually smaller, and in an alloy it also counts how the atoms share the space.", "Our own script averages the atoms' charges, and gives any maximum of the density on a bond between two like atoms of a non-metal or metalloid to those atoms.", "Electrons between the atoms, as in an electride, count as an atom's unless the density has a maximum there.", "The values leave out spin–orbit coupling."], "structure": {"cell": {"a": 4.327, "b": 5.825, "c": 12.796}, "sites": [["Ca", "2a", 0, 0, 0], ["Pd", "2d", 0.5, 0, 0.5], ["Pd", "8l", 0, 0.2382, 0.3904], ["Bi", "4j", 0.5, 0, 0.2864]], "relaxed_in": "r²SCAN", "starting_structure": "a calculated one from the Alexandria database"}, "values": {"mean_charges_e": {"Ca": 1.39, "Pd": -0.46, "Bi": 0.46}, "charges_of_unlike_sites_e": {"Pd1": -0.35, "Pd2": -0.49}, "mean_basin_volumes_Å3": {"Ca": 13.0, "Pd": 20.0, "Bi": 24.1}}, "ground_state": {"method": "r²SCAN", "program": "our DFT code", "energy_above_hull_meV_per_atom": 48, "magnetic_order": "none"}, "run_times": {"this_property": ["Our DFT code, r²SCAN single point with Bader charges (8 atoms, 540 k-points): 24 s on 4 vCPUs (AMD EPYC)."]}}